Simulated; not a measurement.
{"film": "amorphous Na₂Si₂O₅", "guest": "Ir", "method": "Plane-wave PAW DFT in our DFT code, at Γ, in fixed periodic cells with one added atom of the guest. Many starts were proposed by a learned potential, and r²SCAN found every structure here, with a cutoff of 330 eV, coarse grids and a held total spin. Energies are single points at those structures, with a free spin and the program's search for lower electronic states, in r²SCAN, r²SCAN+rVV10 and PBEsol at 570 eV, and in HSE06 and DD-PBE0 at 510 eV. (The cutoffs are smooth, and the program's warnings quote their upper ends, 10% higher.) Another method may prefer another site, spin or path than r²SCAN's. DD-PBE0 is PBE0 with 1/ε∞ of exact exchange, here 0.44. A full shell with a wide gap was tested for a magnetic state only in r²SCAN. There is no spin–orbit coupling, and no thermal or zero-point term. A cell's highest filled and lowest empty Kohn–Sham levels are given where they lie at the guest, shifted for its images, which can put them outside the gap.", "cells": "The film is modelled by 6 periodic cells, with no surface, which were chosen from 8 for a low energy, a wide gap and few dangling bonds. First the learned potential PET-MAD-S 1.6 quenched them from the melt at a median rate of about 70 K/ps, with springs to keep hot anions from pairing. r²SCAN, in an earlier build of our DFT code, then aged each by keeping whichever of over 100 local disturbances lowered it, and r²SCAN+rVV10 relaxed it to zero stress. This record uses 2 of them.", "check_against_measurements": "We found no measured energy of solution or charge level to check these against. Ten ions' bonds in silica, two silicate glasses and As₂Se₃ were a mean of 3.7% from those in X-ray absorption, and mostly too long, which missed our mark of 3%. The measured ions have compensating charges nearby, which these lack, and six are in a glass of another composition.", "known_errors": "Cells scatter by a median 0.14 eV, and in 10 trials another seed's first search moved the stablest energy by a mean of 0.15 eV (each about 6% of a typical one), and at worst by 0.65 eV. In cells four times as large, 9 energies at charge +1 moved by a mean of 0.02 eV (about 1%), 16 at +2 by 0.10 eV (2%), and 10 at higher charges by 0.25 eV (5%), and at worst by 0.53 eV. About a tenth of charged sites have a potential that is centred away from the guest, and can be further off. VASP's r²SCAN, at the same structures, differed from 21 energies of solution by a mean of 0.04 eV (1.5%). A search twice as hard found a site over 0.1 eV lower for 16 of 81 charges, and ended that much higher for 3. Real films have rarer and deeper sites, and other defects, than a few small cells do, and their density may differ.", "film_alone": {"atoms_in_a_cell": {"Na": 24, "O": 60, "Si": 24}, "density_g_per_cm3": 2.49, "r²SCAN_permittivity_at_Γ_as_a_median_of_three_cells": {"static": 5.92, "optical": 2.27}, "gap_at_Γ_eV": {"r²SCAN": 4.28, "r²SCAN+rVV10": 4.16, "PBEsol": 3.69, "HSE06": 5.36, "DD-PBE0": 8.0}}, "definitions": "An energy of solution is that of moving one atom from its own crystal (fcc Ir, relaxed in each semilocal method on a dense mesh), or from the vacuum, to the lowest site found in a cell. Any electrons go to or from the middle of that method's gap. A real contact sets another Fermi level, and each eV higher adds the charge × 1 eV, so a negative energy needn't mean that the metal dissolves. A charge is the whole cell's, and needn't be the guest's oxidation state. Its images are corrected by Kumagai and Oba's scheme. Charges from −1 to +3 were tried. A learned potential relaxed over 100 starts in a cell, in its voids and its bonds, and at each charge r²SCAN relaxed the lowest few and some others. In cell 1 r²SCAN also started from low sites found there for Ru and Ti. In cell 2 r²SCAN also started from low sites found there for Co, Zn and Mg. The guest replaces no atom, so a slow reaction with the film could end lower. A charge has values only if r²SCAN leaves no loose electron, hole or spin in the film in at least half of the cells, though the film's own bonds may take up or give a pair of electrons. A level under 0 or over the gap lies in a band. Two of the film's atoms count as bonded up to 0.33 Å over their covalent radii's sum, unless both are Si, Ge, B or P and they share two or more N, O or C neighbours. A bond is listed as broken or made only if their distance also changes by over 0.5 Å, and a metal's contacts with metals, Si or Ge aren't listed.", "stablest_charge_at_mid-gap": {"r²SCAN": "+2", "r²SCAN+rVV10": "+2", "PBEsol": "+2", "HSE06": "+2", "DD-PBE0": "+2"}, "its_mean_energy_of_solution_eV": {"from_its_crystal": {"r²SCAN": 3.4, "r²SCAN+rVV10": 3.35, "PBEsol": 3.64}, "from_the_free_atom": {"r²SCAN": -3.7, "r²SCAN+rVV10": -4.23, "PBEsol": -4.74, "HSE06": -3.91, "DD-PBE0": -4.31}}, "references'_moments_μB": {"the_free_atom": 3.0}, "mean_charge_levels_over_the_valence_edge_eV": {"r²SCAN": {"+3/+2": 0.62, "+2/+1": 2.26, "+1/0": 2.45, "0/−1": 3.02}, "r²SCAN+rVV10": {"+3/+2": 0.62, "+2/+1": 2.25, "+1/0": 2.43, "0/−1": 3.01}, "PBEsol": {"+3/+2": 0.35, "+2/+1": 2.03, "+1/0": 2.3, "0/−1": 2.46}, "HSE06": {"+3/+2": 1.33, "+2/+1": 3.14, "+1/0": 3.5, "0/−1": 3.82}, "DD-PBE0": {"+3/+2": 2.87, "+2/+1": 4.7, "+1/0": 5.37, "0/−1": 5.55}}, "methods_agree_on": {"the_stablest_charge": true, "the_sign_from_its_crystal": true, "the_sign_from_the_free_atom": true}, "by_charge": {"−1": {"mean_from_its_crystal_eV": {"r²SCAN": 4.71, "r²SCAN+rVV10": 4.8, "PBEsol": 4.89}, "mean_from_the_free_atom_eV": {"r²SCAN": -2.4, "r²SCAN+rVV10": -2.77, "PBEsol": -3.48, "HSE06": -1.48, "DD-PBE0": -0.69}, "r²SCAN_lowest_sites": {"cell 1": {"from_its_crystal_eV": 4.81, "charge_correction_in_that_eV": 0.27, "film's_bonds_changed": {"broken": {"Na–O": 13, "Si–O": 1}, "made": {"Na–O": 10}}, "neighbours_Å": "O 2.02, O 2.16, Si 2.20, O 2.41, Na 2.85, Na 3.04", "guest's_Bader_charge_e": -0.7, "cell's_moment_μB": 0, "highest_filled_level": {"over_the_film's_valence_edge_eV": 3.12, "share_on_the_guest": 0.75}, "atoms_within_3.6_Å_of_the_guest_xyz": "O 0.86 -0.46 1.77; O -0.78 0.49 -1.95; Si -1.94 -0.55 0.89; O 2.21 0.63 -0.71; Na -0.34 1.61 2.33; Si -0.36 -0.91 -2.76; Na 1.51 2.62 0.27; O 1.27 -1.10 -2.55; Na 1.58 -2.55 0.83; O -1.58 -0.95 2.55; Si 0.02 -1.39 2.84; Si 2.23 0.28 -2.27; O -2.44 -2.15 0.34; O -1.20 -2.18 -2.16; Si -2.09 1.45 -2.28; O -3.31 0.25 0.96; O -1.99 2.66 -1.21; Si -1.81 -2.95 -0.90"}, "cell 2": {"from_its_crystal_eV": 4.61, "charge_correction_in_that_eV": 0.32, "film's_bonds_changed": {"broken": {"Si–O": 1}, "made": {"Na–O": 1}}, "neighbours_Å": "O 1.98, O 2.15, Si 2.16, Na 2.96, Na 3.39", "guest's_Bader_charge_e": -0.75, "cell's_moment_μB": 0, "highest_filled_level": {"over_the_film's_valence_edge_eV": 2.69, "share_on_the_guest": 0.75}, "atoms_within_3.6_Å_of_the_guest_xyz": "O -0.99 1.64 0.52; O 0.79 -1.80 -0.87; Si 0.31 -0.81 1.98; O -0.42 -0.28 -2.66; Na 2.88 -0.67 -0.09; Si 0.31 -3.03 0.23; Si 0.67 -1.57 -2.54; O 0.65 -2.45 1.75; Si -0.22 2.68 1.51; O -0.96 -0.74 3.09; Na -2.63 0.81 1.92; Na 2.19 2.51 -0.61; O 1.63 -0.37 2.96; O -1.34 -3.15 0.21; O 1.16 2.04 -2.60; O 0.84 2.10 2.69; Si 0.76 0.75 -3.41"}}}, "0": {"mean_from_its_crystal_eV": {"r²SCAN": 3.83, "r²SCAN+rVV10": 3.87, "PBEsol": 4.28}, "mean_from_the_free_atom_eV": {"r²SCAN": -3.27, "r²SCAN+rVV10": -3.71, "PBEsol": -4.1, "HSE06": -2.63, "DD-PBE0": -2.24}, "r²SCAN_lowest_sites": {"cell 1": {"from_its_crystal_eV": 3.78, "film's_bonds_changed": {"broken": {"Na–O": 11, "Si–O": 1}, "made": {"Na–O": 10}}, "neighbours_Å": "O 1.99, O 2.02, Si 2.27, O 2.32, Na 2.84", "guest's_Bader_charge_e": -0.17, "cell's_moment_μB": 1.0, "guest's_Hirshfeld_moment_μB": 0.84, "highest_filled_level": {"over_the_film's_valence_edge_eV": 2.03, "share_on_the_guest": 0.65}, "lowest_empty_level": {"over_the_film's_valence_edge_eV": 3.14, "share_on_the_guest": 0.76}, "atoms_within_3.6_Å_of_the_guest_xyz": "O -1.58 1.17 -0.31; O 1.49 -1.37 -0.08; Si -1.00 -0.73 1.90; O 1.27 1.20 -1.53; Na 1.11 1.28 2.28; Si -2.95 0.41 0.18; Na 1.00 -1.55 -2.41; O -2.65 -0.11 1.74; Si 2.87 -1.33 0.70; O -0.45 0.02 3.25; O -1.18 -2.32 2.11; Na 0.01 3.22 -0.96; O 3.21 0.16 1.25; O -1.68 -1.15 -2.84; O -3.30 -0.99 -0.71; Na -1.77 2.84 1.32"}, "cell 2": {"from_its_crystal_eV": 3.88, "film's_bonds_changed": {"broken": {"Na–O": 11, "Si–O": 2}, "made": {"Na–O": 9, "Si–O": 1}}, "neighbours_Å": "O 1.94, O 2.01, Si 2.28, Na 3.64", "guest's_Bader_charge_e": -0.17, "cell's_moment_μB": 1.0, "guest's_Hirshfeld_moment_μB": 0.84, "highest_filled_level": {"over_the_film's_valence_edge_eV": 1.37, "share_on_the_guest": 0.65}, "lowest_empty_level": {"over_the_film's_valence_edge_eV": 2.66, "share_on_the_guest": 0.76}, "atoms_within_3.6_Å_of_the_guest_xyz": "O -0.49 -1.16 1.48; O 0.41 0.86 -1.77; Si 0.13 1.45 1.76; O -0.45 -1.59 -2.39; Si -0.21 -0.06 -2.97; Na 0.53 2.97 -0.77; O 0.64 -3.08 -0.52; O -1.32 1.51 2.60; O 0.69 2.90 1.44; O 1.21 0.88 2.95; Si 0.08 -2.14 2.57; Na 2.74 0.60 -2.09; Na -2.65 -0.73 2.30; Si 0.79 -2.76 -2.17"}}}, "+1": {"mean_from_its_crystal_eV": {"r²SCAN": 3.53, "r²SCAN+rVV10": 3.52, "PBEsol": 3.82}, "mean_from_the_free_atom_eV": {"r²SCAN": -3.58, "r²SCAN+rVV10": -4.06, "PBEsol": -4.55, "HSE06": -3.45, "DD-PBE0": -3.61}, "r²SCAN_lowest_sites": {"cell 1": {"from_its_crystal_eV": 3.41, "charge_correction_in_that_eV": 0.19, "film's_bonds_changed": {"broken": {"Na–O": 6, "Si–O": 1}, "made": {"Na–O": 8, "Si–O": 1}}, "neighbours_Å": "O 2.01, O 2.06, O 2.19, O 2.20, Na 2.86, Na 3.06", "guest's_Bader_charge_e": 0.41, "cell's_moment_μB": 0, "highest_filled_level": {"over_the_film's_valence_edge_eV": 2.57, "share_on_the_guest": 0.74}, "atoms_within_3.6_Å_of_the_guest_xyz": "O -0.21 1.97 -0.31; O -2.05 -0.04 -0.14; O 2.15 0.39 -0.09; O -0.06 -2.17 0.36; Na 1.48 1.52 1.92; Na 1.52 -2.13 -1.19; Si -2.76 0.45 1.22; Na -0.17 -0.49 3.02; Na -2.02 -2.22 -0.82; Si 0.16 2.55 -1.77; Si 2.61 1.84 -0.60; O -2.03 0.55 2.64; O -0.53 1.68 -3.03; O 1.80 2.33 -1.98; Si 0.07 -3.27 1.47"}, "cell 2": {"from_its_crystal_eV": 3.64, "charge_correction_in_that_eV": 0.1, "film's_bonds_changed": {"broken": {"Na–O": 13, "Si–O": 1}, "made": {"Na–O": 12, "Si–O": 1}}, "neighbours_Å": "O 2.07, O 2.10, O 2.11, O 2.22, Na 2.66", "guest's_Bader_charge_e": 0.4, "cell's_moment_μB": 0, "highest_filled_level": {"over_the_film's_valence_edge_eV": 2.39, "share_on_the_guest": 0.77}, "atoms_within_3.6_Å_of_the_guest_xyz": "O -1.89 0.69 -0.49; O -0.27 -2.03 -0.45; O 2.01 -0.63 0.12; O 0.37 2.18 0.22; Na 1.84 0.97 -1.66; Na 0.38 -2.25 1.88; Si -2.69 -0.38 -1.36; Na 0.36 1.50 2.72; Na 1.78 -2.09 -1.65; Na -2.03 2.29 0.95; Na -1.06 2.38 -1.98; Si -1.64 -2.91 -0.37; O -2.90 -1.83 -0.59; Si 3.18 -1.05 1.08"}}}, "+2": {"mean_from_its_crystal_eV": {"r²SCAN": 3.4, "r²SCAN+rVV10": 3.35, "PBEsol": 3.64}, "mean_from_the_free_atom_eV": {"r²SCAN": -3.7, "r²SCAN+rVV10": -4.23, "PBEsol": -4.74, "HSE06": -3.91, "DD-PBE0": -4.31}, "r²SCAN_lowest_sites": {"cell 1": {"from_its_crystal_eV": 3.18, "charge_correction_in_that_eV": 0.83, "film's_bonds_changed": {"broken": {"Na–O": 21, "Si–O": 1}, "made": {"Na–O": 20, "Si–O": 1}}, "neighbours_Å": "O 1.97, O 2.00, O 2.07, O 2.09, Na 2.94", "guest's_Bader_charge_e": 0.94, "cell's_moment_μB": 1.0, "guest's_Hirshfeld_moment_μB": 0.78, "highest_filled_level": {"over_the_film's_valence_edge_eV": 1.19, "share_on_the_guest": 0.74}, "lowest_empty_level": {"over_the_film's_valence_edge_eV": 1.99, "share_on_the_guest": 0.7}, "atoms_within_3.6_Å_of_the_guest_xyz": "O -0.29 1.91 -0.38; O -1.99 -0.10 -0.09; O 2.02 0.45 0.00; O 0.00 -2.05 0.37; Na 0.56 0.67 2.81; Si -2.72 0.38 1.30; Si 0.12 2.42 -1.86; Na 1.51 -2.39 -1.22; Si 2.54 1.86 -0.62; Na -2.11 -2.30 -0.71; O -1.88 0.56 2.63; O 1.75 2.13 -2.08; Si 0.07 -3.12 1.56; O -0.66 1.57 -3.07"}, "cell 2": {"from_its_crystal_eV": 3.63, "charge_correction_in_that_eV": 0.77, "film's_bonds_changed": {"broken": {"Na–O": 33, "Si–O": 1}, "made": {"Na–O": 34, "Si–O": 1}}, "neighbours_Å": "O 1.97, O 1.97, O 2.02, O 2.03, Na 3.21", "guest's_Bader_charge_e": 0.92, "cell's_moment_μB": 1.0, "guest's_Hirshfeld_moment_μB": 0.74, "highest_filled_level": {"over_the_film's_valence_edge_eV": 0.82, "share_on_the_guest": 0.72}, "lowest_empty_level": {"over_the_film's_valence_edge_eV": 1.75, "share_on_the_guest": 0.67}, "atoms_within_3.6_Å_of_the_guest_xyz": "O -1.62 0.60 -0.94; O 0.37 1.75 0.83; O -0.23 -1.75 -0.98; O 1.65 -0.69 0.96; Na 2.20 -1.36 -1.23; Na -1.20 -2.61 0.82; Si 1.47 2.64 0.04; Si 1.49 -1.46 2.35; Na -2.18 0.36 2.33; Na -0.60 1.52 -2.88; Si -0.38 -2.18 -2.54; O 1.18 2.77 -1.59; Si -3.13 0.73 -1.37"}}}, "+3": {"mean_from_its_crystal_eV": {"r²SCAN": 4.93, "r²SCAN+rVV10": 4.81, "PBEsol": 5.13}, "mean_from_the_free_atom_eV": {"r²SCAN": -2.18, "r²SCAN+rVV10": -2.76, "PBEsol": -3.24, "HSE06": -2.56, "DD-PBE0": -3.18}, "r²SCAN_lowest_sites": {"cell 1": {"from_its_crystal_eV": 4.63, "charge_correction_in_that_eV": 2.13, "film's_bonds_changed": {"broken": {"Na–O": 22, "Si–O": 1}, "made": {"Na–O": 21, "Si–O": 1}}, "neighbours_Å": "O 1.91, O 1.94, O 1.96, O 2.06, Na 3.16", "guest's_Bader_charge_e": 1.4, "cell's_moment_μB": 2.0, "guest's_Hirshfeld_moment_μB": 1.42, "highest_filled_level": {"over_the_film's_valence_edge_eV": -0.93, "share_on_the_guest": 0.7}, "lowest_empty_level": {"over_the_film's_valence_edge_eV": 0.24, "share_on_the_guest": 0.68}, "atoms_within_3.6_Å_of_the_guest_xyz": "O -1.90 -0.17 -0.02; O 1.88 0.45 -0.04; O -0.33 1.89 -0.41; O 0.03 -2.03 0.35; Si -2.76 0.36 1.31; Si 0.06 2.44 -1.89; Na 0.49 0.61 3.06; Si 2.50 1.87 -0.65; Na 1.47 -2.56 -1.27; O -1.90 0.53 2.63; Na -2.15 -2.42 -0.69; O 1.70 2.13 -2.10; Si 0.07 -3.11 1.55; O -0.71 1.57 -3.08"}, "cell 2": {"from_its_crystal_eV": 5.22, "charge_correction_in_that_eV": 1.99, "film's_bonds_changed": {"broken": {"Na–O": 35, "Si–O": 1}, "made": {"Na–O": 33, "Si–O": 1}}, "neighbours_Å": "O 1.88, O 1.91, O 1.96, O 2.02, Na 3.40", "guest's_Bader_charge_e": 1.39, "cell's_moment_μB": 2.0, "guest's_Hirshfeld_moment_μB": 1.36, "highest_filled_level": {"over_the_film's_valence_edge_eV": -1.06, "share_on_the_guest": 0.67}, "lowest_empty_level": {"over_the_film's_valence_edge_eV": 0.12, "share_on_the_guest": 0.65}, "atoms_within_3.6_Å_of_the_guest_xyz": "O 0.38 1.71 0.68; O -0.10 -1.66 -0.94; O -1.50 0.56 -1.13; O 1.59 -0.68 1.03; Na 2.26 -1.72 -1.02; Si 1.53 2.70 0.04; Si 1.50 -1.52 2.41; Na -1.16 -2.98 0.69; Si -0.40 -2.20 -2.48; Na -2.28 0.13 2.52; Si -3.10 0.66 -1.25; O 1.33 2.79 -1.58"}}}}, "doubts": ["Some of these results are doubtful; see the notes after them."], "notes_on_the_results": {"doubts": ["At charge +2 in cell 1, the program questions the state or energy in DD-PBE0 (changed_orbitals)."]}, "run_times": ["the guest's starting places, by geometry alone, 2 runs: 17 to 32 s each on 4 vCPUs (Intel Xeon).", "relaxations with a learned potential, and not DFT, 20 runs (109 atoms): 7 to 42 s each on one shared H100.", "relaxations at each charge, in r²SCAN at the searches' cutoff, in our DFT code, 2 runs (109 atoms): 245 to 254 s each on one H100.", "relaxations at each charge, in r²SCAN at the searches' cutoff, in our DFT code, 12 runs (109 atoms): 162 to 2,153 s each on 4 vCPUs (AMD EPYC, AMD EPYC 9755, Intel Xeon).", "relaxations of the film with the guest taken out, in r²SCAN at the searches' cutoff, in our DFT code, 5 runs (108 atoms): 233 to 928 s each on 4 vCPUs (AMD EPYC 9755).", "single points in r²SCAN, with the search for lower states, in our DFT code, 5 runs (108 atoms): 104 to 189 s each on 8 vCPUs (AMD EPYC 9755).", "single points in r²SCAN, then r²SCAN+rVV10, then PBEsol, with the search for lower states, in our DFT code, 12 runs (108 to 109 atoms): 43 to 346 s each on 8 vCPUs (AMD EPYC, AMD EPYC 9755, Intel Xeon 6975P-C).", "single points in HSE06, then DD-PBE0, with the search for lower states, in our DFT code, 2 runs (108 atoms): 13 to 14 s each on one H200.", "single points in HSE06, then DD-PBE0, with the search for lower states, in our DFT code, 10 runs (109 atoms): 32 to 80 s each on one H100.", "the free atom in r²SCAN, in our DFT code (1 atoms): 272 s on 8 vCPUs (AMD EPYC).", "the free atom in r²SCAN+rVV10, in our DFT code (1 atoms): 353 s on 8 vCPUs (AMD EPYC).", "the free atom in PBEsol, in our DFT code (1 atoms): 389 s on 8 vCPUs (AMD EPYC).", "the free atom in HSE06, in our DFT code (1 atoms): 138 s on 8 vCPUs (AMD EPYC).", "the free atom in DD-PBE0, in our DFT code (1 atoms): 201 s on 8 vCPUs (AMD EPYC 9755).", "the guest's own crystal, relaxed in r²SCAN, in our DFT code (1 atoms): 13 s on 8 vCPUs (AMD EPYC).", "the guest's own crystal, relaxed in r²SCAN+rVV10, in our DFT code (1 atoms): 15 s on 8 vCPUs (AMD EPYC).", "the guest's own crystal, relaxed in PBEsol, in our DFT code (1 atoms): 10 s on 8 vCPUs (AMD EPYC)."]}